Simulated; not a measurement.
{"title": "the first reaction of Cl₂ near the Si–Si back bond of (*Si)SiCl₃, on Si(111), with one H on each top Si atom (after 2 HCl)", "sort": "an etchant's first reaction at a bond", "process": "chemical etching, by neutral molecules or atoms in a vacuum, with no ions, light or solvent", "equation": "the surface + Cl₂(g) → Cl (on a further Si41) + Cl (on a further Si49), with the surface's Si35–Si41 and Si39–Si49 parted, and Si39–H66 formed", "notation": "A star marks an atom that is bound to the rest of the solid, a dot a dangling bond, and (g) one molecule or atom in the gas.", "surface": "Si(111), with one H on each top Si atom. On the reacting Si atom, Cl took the place of H. The surface had already been through (*Si)₃SiCl + HCl(g) → (*Si)₂SiCl₂ + *SiH. Then came (*Si)₂SiCl₂ + HCl(g) → (*Si)SiCl₃ + *SiH. Each earlier step gave the lowest such product that a search found, whatever its barrier.", "molecules": ["Cl₂, chlorine"], "method": {"slab": "The slab was cut from the bulk crystal, with 3 bilayers and an H-capped back. The lowest bilayer and its H are held. For this record DFT relaxed all but the 27 held atoms of the slab's 76 (Si₅₄H₁₉Cl₃), in a periodic cell of 11.53 by 11.53 Å at 120° (1.15 nm²) that is 27.5 Å high.", "dft": "Plane-wave PAW DFT, with a cutoff of 510 eV (around which the plane waves fade out), a 2×2 mesh of k-points shifted from Γ by 0.5 and 0.5 of a step, Gaussian smearing of 0.01 eV and a dipole correction. Each gas is one molecule in a box, at the same cutoff. Structures were converged on r²SCAN+rVV10's own forces, to 0.03 eV/Å unless a doubt says otherwise, by our optimiser, in which a learned potential only chooses the next point. Each energy is then a single point with a search for lower electronic states, magnetic ones included. The values in HSE06-D3(BJ), rev-vdW-DF2 and RPBE are such single points on r²SCAN+rVV10's structures, and not those methods' own minima or saddles. RPBE has no dispersion term, so can put a state that dispersion binds, as it does a large adsorbed molecule, far too high.", "search": "Paths were searched with the potential PET-MAD (PET-MAD-S 1.6, learned from r²SCAN without spin), with D3(BJ) added. From 3 choices of reacting atoms it relaxed 129 poses with the bonds half made, tried to climb from 23 of them to saddles, and drove the bonds from 10 other starts, and found 12 paths, repeats included. The choices were of these sorts: end on; side on. 5 of the lowest paths were then tried in DFT. Each saddle has a negative curvature in DFT, and was followed down on both sides. A lower path, or another reaction altogether, may exist. Any barrier between the gas and the path's start wasn't searched for in DFT. Beside those counts, a second search from 40 new starts, with another learned potential, offered DFT two further paths. Paths that begin after some other reaction were refused. ", "zero_point_terms": "They are harmonic, from the vibrations of 19 atoms at and around the reacting bonds, with all the others held.", "warnings": "The optimiser's points go through the program's interface for dynamics, which can warn of a trajectory's energy whenever the search jumps to an unrelated structure. A real change of electronic state at a given structure shows against its single point, and is then listed as a doubt."}, "known_errors": ["Where 17 saddles from the same search were set against experiments, mostly for small molecules on silicon and metals, r²SCAN+rVV10's energy from the gas was off by 0.38 eV on average (70% of their mean size), and too low in 16. Against seven measured activation energies of eliminations from silanes, halodisilanes and germanes in the gas, r²SCAN+rVV10 with zero-point terms was off by 0.18 eV on average (8%), and missed our mark on the changes between like reactions (0.28 eV off, or about 100% of their mean size). On those molecules ωB97M-V (7%) and CCSD(T) (5%) met our marks. The highest step of one atom's removal didn't predict the measured activation energies of eight whole etches of Si and SiO₂, and missed our mark. Three of those, all by halogens or their atoms, had a stage for which no path to a stable product was found, and the other five were off by 0.8 eV on average (about 80%).", "In a random 44 steps with a whole barrier, a harder search from another seed moved that by a mean 0.04 eV (3%), and lowered no highest saddle by over 0.05 eV, but in two it found only a barrier 0.3 or 0.5 eV (5 or 48%) higher. Of eight with a partial or stray path, it lowered one by 1.05 eV (75% of those barriers' mean). Of 11 with no barrier, it gave a saddle in one. ", "Energies are electronic ones, extrapolated to no smearing, with no zero-point, thermal or entropy terms and no spin–orbit coupling. They hold for this slab and coverage, and the slab's size wasn't varied for this case.", "A surface that earlier steps prepared may not be in its lowest form. ", "Only this bond was searched, so the etchant may react more easily at another. "], "doubts": ["Some of these results are doubtful; see the notes after them."], "reacting_bonds": {"mechanism_searched": "A search for the cleavage of just this bond found no path from the whole etchant and surface. So this one asked only for one Cl–Cl bond's parting beside it, and the equation tells what followed.", "bonds_to_break": ["Cl77–Cl78"], "other_pairs_that_may_bond_or_part": ["Si37–Si39", "Si37–Si50", "Si39–Si49", "Si49–Cl77", "Si50–Cl78"]}, "outcome": "One saddle was found on the path. ", "values": [{"quantity": "barrier", "definition": "The energy of the saddle less that of the path's start.", "eV": {"r²SCAN+rVV10": 0.63, "HSE06-D3(BJ)": 0.95, "rev-vdW-DF2": 0.53, "RPBE": 0.77}, "agreement": "The slab's 3 methods with dispersion span 0.42 eV, or 67% of r²SCAN+rVV10's value.", "zero_point_term_to_add_eV": {"r²SCAN+rVV10": -0.05}}, {"quantity": "saddle's energy from the gas", "definition": "The energy of the saddle less that of the reactants apart. It's negative where the saddle lies below the gas's level.", "eV": {"r²SCAN+rVV10": 0.4, "HSE06-D3(BJ)": 0.7, "rev-vdW-DF2": 0.29, "RPBE": 1.02}, "agreement": "The slab's 3 methods with dispersion agree on the sign, and span 0.41 eV, or 102% of r²SCAN+rVV10's value. RPBE, without dispersion, has the same sign as r²SCAN+rVV10.", "zero_point_term_to_add_eV": {"r²SCAN+rVV10": -0.04}}, {"quantity": "reverse barrier", "definition": "The energy of the saddle less that of the path's end.", "eV": {"r²SCAN+rVV10": 1.21, "HSE06-D3(BJ)": 1.48, "rev-vdW-DF2": 1.05, "RPBE": 0.95}, "agreement": "The slab's 3 methods with dispersion span 0.43 eV, or 36% of r²SCAN+rVV10's value.", "zero_point_term_to_add_eV": {"r²SCAN+rVV10": -0.04}}, {"quantity": "largest rise", "definition": "Each method's own largest rise from one state to a later one, between the reactants and the products, among the states that it calculated. In r²SCAN+rVV10 it's from the path's start to the saddle.", "eV": {"r²SCAN+rVV10": 0.63, "HSE06-D3(BJ)": 0.95, "rev-vdW-DF2": 0.53, "RPBE": 1.02}, "agreement": "The slab's 3 methods with dispersion span 0.42 eV, or 67% of r²SCAN+rVV10's value.", "zero_point_term_to_add_eV": {"r²SCAN+rVV10": -0.05}}, {"quantity": "adsorption energy", "definition": "The energy of the path's start less that of the reactants apart. It's negative where the gas binds, before it reacts. Only places near the reacting sites were searched.", "eV": {"r²SCAN+rVV10": -0.23, "HSE06-D3(BJ)": -0.25, "rev-vdW-DF2": -0.23, "RPBE": 0.25}, "agreement": "The slab's 3 methods with dispersion agree on the sign, and span 0.02 eV, or 9% of r²SCAN+rVV10's value. RPBE, without dispersion, has the opposite sign to r²SCAN+rVV10.", "zero_point_term_to_add_eV": {"r²SCAN+rVV10": 0.01}}, {"quantity": "reaction energy", "definition": "The energy of the path's end less that of the reactants apart. It's negative where the step releases energy. The product is the minimum in which this path ends, and may not be the lowest.", "eV": {"r²SCAN+rVV10": -0.81, "HSE06-D3(BJ)": -0.78, "rev-vdW-DF2": -0.76, "RPBE": 0.06}, "agreement": "The slab's 3 methods with dispersion agree on the sign, and span 0.05 eV, or 6% of r²SCAN+rVV10's value. RPBE, without dispersion, has the opposite sign to r²SCAN+rVV10.", "zero_point_term_to_add_eV": {"r²SCAN+rVV10": -0.01}}], "rate_constants": {"about": "log₁₀ of rates in s⁻¹ over one saddle at one site, by harmonic transition-state theory. Each takes its method's energies, and r²SCAN+rVV10's quantum vibrations of the atoms that the zero-point terms cover, with those under 50 cm⁻¹ raised to that. The spread is that of the methods with dispersion. It isn't the whole error, since tunnelling, other paths, anharmonic motion and the other atoms' entropy are left out. None is given where a barrier is too low for the theory, or from a molecule that the method binds by under 3kT. They haven't been checked against measurements, and aren't rates of growth or etching.", "tables": [{"of": "From the gas over the saddle. It's for a free site and an ideal gas at 1 Torr, and holds while adsorbed molecules mostly desorb again. None is given where they would mostly fill the site.", "rates": [{"celsius": 25, "log10_per_second": {"r²SCAN+rVV10": -3.8, "HSE06-D3(BJ)": -8.9, "rev-vdW-DF2": -1.9, "RPBE": -14.2}, "spread_in_decades": 7.0}, {"celsius": 250, "log10_per_second": {"r²SCAN+rVV10": -0.7, "HSE06-D3(BJ)": -3.7, "rev-vdW-DF2": 0.3, "RPBE": -6.7}, "spread_in_decades": 4.0}, {"celsius": 600, "log10_per_second": {"r²SCAN+rVV10": 1.1, "HSE06-D3(BJ)": -0.7, "rev-vdW-DF2": 1.7, "RPBE": -2.5}, "spread_in_decades": 2.4}]}, {"of": "From the path's start over the saddle. The molecule can desorb instead, so this doesn't rank gases by how readily they react.", "rates": [{"celsius": 25, "log10_per_second": {"r²SCAN+rVV10": 2.6, "HSE06-D3(BJ)": -2.8, "rev-vdW-DF2": 4.4, "RPBE": null}, "spread_in_decades": 7.2}, {"celsius": 250, "log10_per_second": {"r²SCAN+rVV10": 7.0, "HSE06-D3(BJ)": 3.9, "rev-vdW-DF2": 8.1, "RPBE": null}, "spread_in_decades": 4.2}, {"celsius": 600, "log10_per_second": {"r²SCAN+rVV10": null, "HSE06-D3(BJ)": 7.6, "rev-vdW-DF2": null, "RPBE": null}}]}, {"of": "Backwards from the path's end over the saddle.", "rates": [{"celsius": 25, "log10_per_second": {"r²SCAN+rVV10": -7.0, "HSE06-D3(BJ)": -11.6, "rev-vdW-DF2": -4.4, "RPBE": -2.7}, "spread_in_decades": 7.2}, {"celsius": 250, "log10_per_second": {"r²SCAN+rVV10": 1.7, "HSE06-D3(BJ)": -0.9, "rev-vdW-DF2": 3.2, "RPBE": 4.1}, "spread_in_decades": 4.1}, {"celsius": 600, "log10_per_second": {"r²SCAN+rVV10": 6.4, "HSE06-D3(BJ)": 4.8, "rev-vdW-DF2": 7.2, "RPBE": 7.8}, "spread_in_decades": 2.4}]}]}, "notes": ["In HSE06-D3(BJ) the atoms' moments differ much from r²SCAN+rVV10's in the saddle."], "states": {"about": "All of these are r²SCAN+rVV10's, unless a key names another method. An atom's number is its place in the cell, and a bonded neighbour is any atom within about 1.3 times the sum of the covalent radii, which at a saddle can be a mere contact. Energies count from the surface before the step, with any arriving gas far away. An imaginary wavenumber is from DFT's curvature along a direction that the optimiser's model gave, so its size is a lower limit. Stiff vibrations are the harmonic ones above 1300 cm⁻¹, of the atoms around the reacting bonds alone. Bader's charges are left out where their basins were doubtful, and on a slab with covalent bonds between like atoms, where their signs can mislead. Löwdin's are on another scale, and are too positive by the electrons that their orbitals miss, as their mean shows. A slab's gap and edges are those of the whole thin slab at its k-points, surface states and underside included, so they aren't the material's own. Those points omit Γ, so they can overstate even the slab's gap, and serve only to compare states. Where a molecule has no bound empty level, its LUMO is a state of its box. The dipole is the whole cell's, and is positive where its positive end is on top.", "in_order": [{"state": "the surface before the step", "is": "a minimum", "lengths_Å": {"Si37–Si39": 3.79, "Si37–Si50": 2.33, "Si39–Si49": 2.34}, "stiff_vibrations_per_cm": [2152, 2157, 2184, 2185, 2218], "bonded_neighbours_Å": {"Si37": "H74 1.48, Si49 2.32, Si50 2.33, Si31 2.34", "Si39": "Si33 2.34, Si49 2.34, Si51 2.34, Si48 2.35", "Si49": "H66 1.49, Si40 2.31, Si37 2.32, Si39 2.34", "Si50": "H67 1.49, Si37 2.33, Si41 2.34, Si38 2.35"}, "loewdin_charges_e": {"Si37": 0.14, "Si39": 0.02, "Si49": 0.16, "Si50": 0.15, "mean of all atoms": 0.04}, "gap_eV": {"r²SCAN+rVV10": 1.48, "HSE06-D3(BJ)": 1.91}, "band_edges_from_the_vacuum_eV": {"r²SCAN+rVV10": {"highest_filled": -5.42, "lowest_empty": -3.94}, "HSE06-D3(BJ)": {"highest_filled": -5.68, "lowest_empty": -3.77}}, "dipole_e_Å": -0.22}, {"state": "the arriving gas", "is": "a molecule of Cl₂", "lengths_Å": {"Cl77–Cl78": 1.99}, "bonded_neighbours_Å": {"Cl77": "Cl78 1.99", "Cl78": "Cl77 1.99"}, "loewdin_charges_e": {"Cl77": 0.05, "Cl78": 0.05, "mean of all atoms": 0.05}, "homo_lumo_gap_eV": {"r²SCAN+rVV10": 3.47, "HSE06-D3(BJ)": 4.75}}, {"state": "the path's start", "is": "a minimum", "energy_eV": -0.23, "lengths_Å": {"Cl77–Cl78": 2.02, "Si37–Si39": 3.81, "Si37–Si50": 2.33, "Si39–Si49": 2.34, "Si49–Cl77": 3.39, "Si50–Cl78": 4.66}, "stiff_vibrations_per_cm": [2054, 2153, 2171, 2191, 2217], "bonded_neighbours_Å": {"Si37": "H74 1.48, Si49 2.32, Si50 2.33, Si31 2.34", "Si39": "Si33 2.33, Si49 2.34, Si48 2.34, Si51 2.34", "Si49": "H66 1.50, Si40 2.31, Si37 2.32, Si39 2.34", "Si50": "H67 1.49, Si37 2.33, Si41 2.34, Si38 2.35", "Cl77": "Cl78 2.02", "Cl78": "Cl77 2.02"}, "loewdin_charges_e": {"Si37": 0.14, "Si39": 0.02, "Si49": 0.18, "Si50": 0.16, "Cl77": 0.04, "Cl78": 0.01, "mean of all atoms": 0.04}, "gap_eV": {"r²SCAN+rVV10": 1.21, "HSE06-D3(BJ)": 1.9}, "dipole_e_Å": -0.3}, {"state": "the saddle", "is": "a saddle", "energy_eV": 0.4, "lengths_Å": {"Cl77–Cl78": 2.45, "Si37–Si39": 3.79, "Si37–Si50": 2.34, "Si39–Si49": 2.57, "Si49–Cl77": 2.29, "Si50–Cl78": 4.01}, "imaginary_wavenumber_per_cm": 303, "stiff_vibrations_per_cm": [2037, 2161, 2195, 2196, 2208], "bonded_neighbours_Å": {"Si37": "H74 1.48, Si49 2.32, Si31 2.34, Si50 2.34", "Si39": "Si33 2.34, Si48 2.34, Si51 2.34, Si49 2.57", "Si49": "H66 1.51, Cl77 2.29, Si40 2.31, Si37 2.32, Si39 2.57", "Si50": "H67 1.49, Si37 2.34, Si38 2.35, Si41 2.35", "Cl77": "Si49 2.29, Cl78 2.45", "Cl78": "Cl77 2.45"}, "loewdin_charges_e": {"Si37": 0.15, "Si39": 0.08, "Si49": 0.26, "Si50": 0.17, "Cl77": -0.09, "Cl78": -0.33, "mean of all atoms": 0.04}, "gap_eV": {"r²SCAN+rVV10": 0.65, "HSE06-D3(BJ)": 0.91}, "dipole_e_Å": -0.8}, {"state": "the path's end", "is": "a minimum", "energy_eV": -0.81, "lengths_Å": {"Cl77–Cl78": 3.69, "Si37–Si39": 4.07, "Si37–Si50": 2.32, "Si39–Si49": 3.1, "Si49–Cl77": 2.06, "Si50–Cl78": 3.33}, "stiff_vibrations_per_cm": [1873, 2165, 2166, 2184, 2197], "bonded_neighbours_Å": {"Si37": "H74 1.48, Si50 2.32, Si49 2.33, Si31 2.34", "Si39": "H66 1.62, Si51 2.33, Si48 2.33, Si33 2.33", "Si49": "H66 1.61, Cl77 2.06, Si40 2.26, Si37 2.33", "Si50": "H67 1.49, Si37 2.32, Si38 2.33, Si41 2.35", "Cl77": "Si49 2.06", "Cl78": "Si41 2.15"}, "loewdin_charges_e": {"Si37": 0.13, "Si39": 0.24, "Si49": 0.57, "Si50": 0.16, "Cl77": -0.17, "Cl78": -0.31, "mean of all atoms": 0.04}, "gap_eV": {"r²SCAN+rVV10": 1.17, "HSE06-D3(BJ)": 1.6}, "dipole_e_Å": -0.34, "other_bonds_since_the_reactants": "Si39–H66 and Si41–Cl78 formed, and Si35–Si41 parted"}]}, "structures": {"about": "Positions in Å of the reacting groups and the atoms that hold them, with the vacuum along +z. The minima and saddles are r²SCAN+rVV10's. The slab is periodic in its plane, so two bonded atoms may be printed a cell apart.", "the path's start": "Si31 5.80 5.56 11.40; Si33 7.69 2.21 11.38; Si37 5.87 5.50 13.74; Si38 3.84 8.81 13.76; Si39 7.71 2.16 13.72; Si40 9.60 5.54 13.66; Si41 7.65 8.76 13.74; Si48 5.87 0.96 14.54; Si49 7.77 4.38 14.46; Si50 5.74 7.68 14.55; Si51 9.61 1.04 14.51; H66 7.93 4.35 15.95; H67 5.75 7.73 16.04; H74 4.71 4.64 14.11; Cl77 8.06 6.08 17.37; Cl78 8.17 7.73 18.53", "the saddle": "Si31 5.80 5.55 11.39; Si33 7.69 2.24 11.37; Si37 5.82 5.46 13.73; Si38 3.84 8.81 13.75; Si39 7.71 2.18 13.71; Si40 9.67 5.53 13.65; Si41 7.65 8.71 13.78; Si48 5.87 0.99 14.54; Si49 7.79 4.59 14.60; Si50 5.71 7.65 14.57; Si51 9.60 1.06 14.51; H66 7.86 3.50 15.66; H67 5.67 7.69 16.06; H74 4.74 4.53 14.08; Cl77 7.99 5.78 16.55; Cl78 7.93 7.82 17.91", "the path's end": "Si31 5.84 5.58 11.35; Si33 7.68 2.24 11.36; Si37 5.85 5.52 13.69; Si38 3.81 8.78 13.71; Si39 7.67 1.88 13.66; Si40 9.78 5.54 13.55; Si41 7.61 8.64 14.98; Si48 5.77 0.89 14.57; Si49 7.89 4.83 14.58; Si50 5.53 7.56 14.73; Si51 9.64 0.98 14.51; H66 7.62 3.24 14.53; H67 5.04 7.27 16.11; H74 4.93 4.42 14.07; Cl77 8.36 4.98 16.57; Cl78 7.61 8.55 17.13"}, "notes_on_the_results": {"doubts": ["By the path's end, Si35–Si41 parted too. The search didn't ask for that, and the energies include it."]}, "run_times": ["r²SCAN+rVV10 relaxation, with the learned potential PET-MAD choosing the steps, 15 runs (72 to 78 atoms): 19 to 262 s each on 16 vCPUs (AMD EPYC, Intel Xeon).", "r²SCAN+rVV10 single point, with a search for lower electronic states, 21 runs (72 to 78 atoms): 43 to 191 s each on 16 vCPUs (AMD EPYC, AMD EPYC 9755, Intel Xeon, Intel Xeon 6975P-C).", "search for the lowest product with the learned potential PET-MAD and D3(BJ), 3 runs (74 to 78 atoms): 126 to 237 s each on 16 vCPUs (AMD EPYC).", "r²SCAN+rVV10 relaxation of a molecule in the DFT code, with the learned potential PET-MAD choosing the steps, 4 runs (2 to 5 atoms): 10 to 25 s each on 8 vCPUs (AMD EPYC, Intel Xeon).", "r²SCAN+rVV10 single point of a molecule in the DFT code, with a search for lower electronic states, 4 runs (2 to 5 atoms): 13 to 21 s each on 8 vCPUs (AMD EPYC).", "relaxations with the learned potential PET-MAD and D3(BJ) (76 atoms): 95 s on 8 vCPUs (Intel Xeon).", "search for the step's paths with the learned potential PET-MAD and D3(BJ), 2 runs (78 atoms): 2,725 to 3,655 s each on 16 vCPUs (AMD EPYC).", "starts for a second search with the learned potential PET-MAD and D3(BJ), 2 runs (78 atoms): 216 to 347 s each on 8 vCPUs (AMD EPYC, Intel Xeon).", "searches for saddles and their ends with a learned potential, and not DFT, 2 runs (78 atoms): 63 to 183 s each on one shared H100.", "first guesses at the step's saddles with the learned potential PET-MAD and D3(BJ) (78 atoms): 348 s on 16 vCPUs (AMD EPYC).", "relaxations with a learned potential, and not DFT (73 atoms): 12 s on one shared H100.", "checks of the proposed structures with the learned potential PET-MAD and D3(BJ) (78 atoms): 19 s on 8 vCPUs (Intel Xeon).", "rev-vdW-DF2 single point of a molecule in the DFT code, with a search for lower electronic states, 2 runs (2 to 5 atoms): 9 to 14 s each on 8 vCPUs (AMD EPYC).", "RPBE single point of a molecule in the DFT code, with a search for lower electronic states, 2 runs (2 to 5 atoms): 5 to 6 s each on 8 vCPUs (AMD EPYC).", "HSE06-D3(BJ) single point of a molecule in the DFT code, with a search for lower electronic states, 2 runs (2 to 5 atoms): 9 to 12 s each on 8 vCPUs (AMD EPYC).", "ωB97M-V single point of a molecule in the DFT code, with a search for lower electronic states, 2 runs (2 to 5 atoms): 19 to 100 s each on 8 vCPUs (AMD EPYC, Intel Xeon).", "rev-vdW-DF2 single point, with a search for lower electronic states, 3 runs (73 to 76 atoms): 31 to 49 s each on 16 vCPUs (AMD EPYC, Intel Xeon).", "RPBE single point, with a search for lower electronic states, 3 runs (73 to 76 atoms): 21 to 37 s each on 16 vCPUs (AMD EPYC, Intel Xeon).", "HSE06-D3(BJ) single point, with a search for lower electronic states, 3 runs (73 to 76 atoms): 12 to 14 s each on one H200.", "ωB97M-V single point, with a search for lower electronic states, 2 runs (73 to 76 atoms): 28 to 29 s each on one H200.", "r²SCAN+rVV10 force constants by finite differences in the DFT code, 10 runs (73 to 78 atoms): 602 to 1,384 s each on 16 vCPUs (AMD EPYC 9755, Intel Xeon 6975P-C).", "r²SCAN+rVV10 force constants by finite differences in the DFT code, 2 runs (2 to 5 atoms): 23 to 64 s each on 8 vCPUs (AMD EPYC).", "single points on a second search's paths with the learned potential PET-MAD and D3(BJ) (78 atoms): 58 s on 4 vCPUs (AMD EPYC).", "r²SCAN+rVV10 search for saddles and their ends in the DFT code, with the learned potential PET-MAD choosing the steps (78 atoms): 822 s on 16 vCPUs (Intel Xeon).", "rev-vdW-DF2 single points on 3 structures in the DFT code, with a search for lower electronic states, 2 runs (78 atoms): 203 to 237 s each on 16 vCPUs (AMD EPYC, AMD EPYC 9755).", "RPBE single points on 3 structures in the DFT code, with a search for lower electronic states, 2 runs (78 atoms): 175 to 300 s each on 16 vCPUs (AMD EPYC 9755, Intel Xeon).", "HSE06-D3(BJ) single points on 3 structures in the DFT code, with a search for lower electronic states (78 atoms): 46 s on one H200.", "search for open lines to the bond with the learned potential PET-MAD and D3(BJ) (78 atoms): 427 s on 16 vCPUs (AMD EPYC).", "r²SCAN+rVV10 search for a direct attack in the DFT code, with the learned potential PET-MAD choosing the steps (78 atoms): 432 s on 16 vCPUs (AMD EPYC 9755).", "HSE06-D3(BJ) single points on 3 structures in the DFT code, with a search for lower electronic states (78 atoms): 48 s on one H100."]}